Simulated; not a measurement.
{"material": "amorphous SiO₂/largely crystalline HfO₂ with an oxide layer of W, at 10.9×10¹⁴ cations/cm²", "family": "thinner and thicker dipole layers between amorphous silica and largely crystalline hafnia", "design": {"dopant": "W", "codopant": null, "share": 50, "cations": 12}, "added_cations_1e14_per_cm2": {"W": 10.88}, "method": "Learned potentials made this structure. NEP89 quenched the two films, and PET-MAD relaxed them, and then, with every mass set to 25 u, melted the middle of the stack at 5000 K, held it at 3200 K for 4.5 ps, cooled it to 1400 K in 9 ps and then to 100 K, and relaxed it. r²SCAN in our DFT code at 500 eV (PAW, Γ point, dipole correction) then relaxed it for up to 12 steps, towards 0.12 eV/Å. Atoms tagged 0 stayed where the potentials put them, and those tagged 2 moved as one body. The undoped stacks' and crystalline oxides' values were calculated beforehand in our DFT code, with the same PAW files. A threshold shift is the vacuum step of a blank, which is the same stack with a layer of HfO₂, less this stack's. Each film's order is measured by the strongest Bragg peak of its outermost 12 cations, which is 1 in a perfect crystal. With only that many atoms, even a glass has a sizeable peak by chance. They are mostly atoms that are held during the melt, so either film can be less ordered nearer the layer. A cell counts only if a chain of bonds to oxygen joins the silica to the hafnia. By our own rule, a bond is within 1.25 times the sum of two covalent radii, or 3.1 Å for Ag, Cd, Hg, Tl, Pb, Bi and Po. This test wasn't applied to the blank's cells, or to those of the check against measurements. The blank's layer has as many cations as this one. What HSE06 adds to the blank is taken from a blank with eight.", "check_against_measurements": {"summary": "At these doses this method failed its check, on La, Al and Y. With 4 cations their shifts from the blank were 0.165 V off (root mean square), where predicting no shift gives 0.166, and with 12 they were 0.37 V off, against 0.29. From the stack with no layer, which wasn't the check's zero, they were 0.05 and 0.20 V off. At both doses the three came out in the measured order, and differences between them were 0.04 and 0.31 V off, against 0.26 and 0.47 for predicting none. The measured values were interpolated or scaled from other doses. The other elements, and the gap, thickness and energy, are unchecked.", "properties": {}}, "limits": "There is no silicon channel, gate metal or fixed charge, and the layer was put at the interface by hand. The potentials have no explicit long-range electrostatics. PET-MAD's energies favour large dipoles more than r²SCAN's do, so it probably exaggerates differences between layers. The slab's free faces can set its gap. The melt's height is fixed by an assumed volume for each oxide, which the added thickness mostly repeats.", "zero_of_the_shifts": "The blank only adds HfO₂ to HfO₂, which should shift nothing, yet its vacuum step lies 0.41 ± 0.05 V from that of the stack with no layer, for an unknown cause. So the zero of these shifts is unsure by about that much, and those from the blank were mostly more negative than the measured ones. This layer's mean shift is negative from the blank and positive from the stack with no layer, so the calculation doesn't show which way it moves a threshold.", "cells": 108, "threshold_shift_V": {"mean": -0.392, "standard_error": 0.086}, "added_thickness_angstrom": {"mean": 6.524, "standard_error": 0.033}, "slab_gap_r2SCAN_plus_HSE06_opening_eV": {"mean": 3.272, "standard_error": 0.057}, "energy_per_cation_from_crystalline_oxide_eV": {"mean": 0.338, "standard_error": 0.026}, "single_cells_shifts_V": [-0.05, -0.06, -0.08, 2.2, -0.78, -1.58, -0.24, -0.46, -0.29, 1.13, -0.09, -0.34, -0.74, -0.54, -0.24, -1.2, -0.35, -0.76, -0.93, -2.12, -0.02, -1.78, -0.51, -1.93, 0.22, -0.39, -1.36, -0.12, -1.11, 0.52, -1.47, -0.65, -1.53, -0.96, 0.59, -0.17, -0.6, 0.19, 1.53, -0.75, -2.04, -0.55, 0.04, -0.72, -0.19, -1.06, -0.48, -3.86, 0.09, -0.11, 0.06, -0.6, 0.07, 0.65, -1.44, -1.01, -0.29, 0.64, -1.22, 0.56, 0.33, -0.08, -0.28, -1.81, 0.95, -1.01, 0.9, -0.06, -0.49, 1.43, 0.22, -1.04, -1.28, -1.37, -0.99, -0.35, 0.03, 0.34, -0.21, -1.61, -1.66, -1.45, -0.48, 0.09, -1.0, -0.69, -0.49, 1.25, 0.17, -0.71, -1.21, 0.25, -0.12, -0.2, -1.11, 0.93, -1.34, 0.23, 1.03, -0.14, 0.52, 0.82, 0.79, -0.26, 0.49, -1.21, -1.19, 0.04], "report": "Means over 108 cells, each ± its standard error. Learned potentials melted, quenched and relaxed them, and r²SCAN relaxed their middles further.\nLeft out: 14 because no chain of bonds joined the silica to the hafnia; 6 because the gap was under 0.2 eV.\nThreshold shift from the blank: −0.39 ± 0.09 V. Single cells scatter by 0.90 V, with quartiles of −1.01, −0.32 and +0.09 V.\nThat is a dipole of −0.10 ± 0.02 D for each added cation, counted positive where the hafnia's side is positive.\nFrom the stack with no layer, the shift would be +0.01 ± 0.10 V. At this dose that zero came nearer the measurements, on the three elements that were compared. The two zeros give opposite signs here.\nFormal ionic charges on the same atoms, with no electronic screening, would give +0.20 ± 0.64 V from the blank.\nIn 4 of the cells, HSE06 at fixed atoms moves the shift by −0.01 ± 0.02 V. That isn't included.\nNo measured shift was compared for W.\nW: effective coordination number 4.4, with W–O bonds of 1.83 Å. Of its oxygens, 13% also bind Si and 44% Hf. Its depths have a standard deviation of 2.6 Å.\nAgainst the stack with no layer, Si–O–Si bridges change by +1.0 ± 0.2 a cell, and oxygens on just one Si by −1.8 ± 0.3. Against the blank, whose HfO₂ itself opens about two bridges, they change by +3.3 ± 0.2 and −6.5 ± 0.3.\nCells with an O–O bond: 2.\nIn 25 of the 108 cells in the mean, cutting 3 bonds or fewer would part the two films. The other 83 have a mean shift of −0.36 ± 0.10 V.\nThe outermost cations' strongest Bragg peak has a median of 1.00 in the hafnia and 0.58 in the silica.\nThickness added to the stack with no layer: +6.52 ± 0.03 Å. The melt was held 6.20 Å taller, by an assumed 57.0 Å³ for each added cation with its oxygen, so this thickness mostly repeats an input.\nGap of the whole slab: 3.27 ± 0.06 eV, against 5.10 in the blank. It is r²SCAN's mean of 2.24 eV, plus the 1.03 eV that HSE06 adds in 4 of the cells.\nIn r²SCAN the highest filled state lies 94% on O, with 39% in the two unmelted outer layers. In r²SCAN the lowest empty state lies 59% on W, 38% on O, with 0% in the two unmelted outer layers. A state's shares are as our DFT code divides it among the atoms, and another division would give other shares.\nEnergy to take in a cation from WO₃ (space group 14, relaxed in r²SCAN in VASP): +0.34 ± 0.03 eV. It includes what the fast quench leaves in the glass.\nThe blank's layer has as many cations as this one. What HSE06 adds to the blank is taken from a blank with eight.\nr²SCAN's root mean square force on the melted atoms was 0.25 eV/Å before it relaxed them. The largest force left in a cell has a median of 0.12 eV/Å, and is at most 3.23.", "run_times": ["melt and quench of 2 cells with the learned potential PET-MAD, 64 runs (192 atoms): 2,823 to 6,207 s each on 4 vCPUs (AMD EPYC, Intel Xeon).", "r²SCAN relaxation in our DFT code, 128 runs (192 atoms): 179 to 1,510 s each on 16 vCPUs (AMD EPYC, Intel Xeon).", "HSE06 single point in our DFT code, 4 runs (192 atoms): 663 to 1,367 s each on 16 vCPUs (AMD EPYC, Intel Xeon)."]}